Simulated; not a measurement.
{"formula": "SrV13O18", "space_group": "P1", "property": "relaxed structure and formation energy", "method": {"name": "r²SCAN+U (U = 1 eV on V)", "program": "dft", "known_error": "On oxides and halides with a U in our tests, it missed measured formation enthalpies by 0.03 eV per atom and volumes by 1% on average. Its competing phases and elements may have used any of our builds. Put on one zero, their energies agreed within 0.13 meV per atom in nine of ten, but about one magnetic run in fifty ended in another state."}, "notes": ["A learned potential took the relaxation's first steps, and DFT finished it. No distortion of lower symmetry was looked for, except any that an order of spins or orbitals brings, so the crystal may be unstable against one.", "The hull is built from a list of measured and predicted phases of these elements, in the same method. Most of those were relaxed by a learned potential and then loosely by DFT, which in a few left the potential's cell as it was.", "The energies of the metals with a U, and of O₂, F₂ and Cl₂, each have a shift that is fitted to measured formation enthalpies.", "A label such as V1 counts that element's sites, in the structure's order.", "The formation energy is relative to fcc Sr (ferromagnetic in r²SCAN, unlike the real metal; the moments lower that metal by about 8 meV per Sr atom), V's fitted energy and O₂'s fitted energy.", "Its gap is called direct or indirect in the zone of the magnetic cell, which is twice as large as the crystal's primitive cell and folds its bands.", "In our tests on oxides, the gap in r²SCAN with a U missed measured ones by 0.5 eV on average, and was about as often too wide as too narrow.", "r²SCAN+U can choose the wrong magnetic order, or give one to a crystal that really has none.", "With a U, an order of the d orbitals can distort a crystal far more than it really does."], "caution": "Some of these results are doubtful; see the notes after them.", "structure": {"cell": {"a": 7.136, "b": 7.753, "c": 7.77, "alpha": 110.53, "beta": 107.2, "gamma": 108.67}, "sites": [["Sr", "1a", 0, 0, 0], ["V", "1a", 0.0537, 0.1978, 0.4991], ["V", "1a", 0.1024, 0.6746, 0.1858], ["V", "1a", 0.234, 0.6434, 0.584], ["V", "1a", 0.329, 0.5727, 0.943], ["V", "1a", 0.3662, 0.0501, 0.619], ["V", "1a", 0.4249, 0.5103, 0.3079], ["V", "1a", 0.4872, 0.9987, 0.989], ["V", "1a", 0.5568, 0.4887, 0.6765], ["V", "1a", 0.6064, 0.9557, 0.368], ["V", "1a", 0.6492, 0.4276, 0.052], ["V", "1a", 0.7453, 0.3729, 0.4178], ["V", "1a", 0.8635, 0.3087, 0.7937], ["V", "1a", 0.9244, 0.8115, 0.4909], ["O", "1a", 0.0399, 0.4603, 0.6765], ["O", "1a", 0.0878, 0.9371, 0.3538], ["O", "1a", 0.1522, 0.4205, 0.0463], ["O", "1a", 0.2012, 0.9016, 0.7418], ["O", "1a", 0.255, 0.3772, 0.4229], ["O", "1a", 0.3149, 0.828, 0.1012], ["O", "1a", 0.3624, 0.3302, 0.7753], ["O", "1a", 0.3889, 0.7817, 0.4429], ["O", "1a", 0.4591, 0.2623, 0.1531], ["O", "1a", 0.5135, 0.7357, 0.8428], ["O", "1a", 0.5809, 0.2197, 0.5377], ["O", "1a", 0.6148, 0.6808, 0.2202], ["O", "1a", 0.6596, 0.1625, 0.8771], ["O", "1a", 0.7246, 0.6392, 0.5692], ["O", "1a", 0.7694, 0.1123, 0.2525], ["O", "1a", 0.8339, 0.5682, 0.9308], ["O", "1a", 0.8835, 0.0635, 0.63], ["O", "1a", 0.9389, 0.5455, 0.3219]], "relaxed_in": "r²SCAN+U (U = 1 eV on V)", "before_relaxation": {"source": "a calculated one from the Materials Project", "space_group": "R-3", "cell": {"a": 13.153, "c": 7.5}, "sites": [["Sr", "3a", 0, 0, 0], ["V", "3b", 0, 0, 0.5], ["V", "18f", 0.0409, 0.2746, 0.8385], ["V", "18f", 0.0691, 0.5632, 0.1637], ["O", "18f", 0.0227, 0.1494, 0.646], ["O", "18f", 0.039, 0.2921, 0.3442], ["O", "18f", 0.0611, 0.5564, 0.6781]]}}, "values": {"formation_energy_eV_per_atom": -2.459, "energy_above_hull_meV_per_atom": 4, "band_gap_eV": 0.71, "gap_is_direct": false, "least_direct_gap_eV": 0.74, "density_g_per_cm3": 5.09, "volume_Å3_per_atom": 10.58, "magnetic_order": "antiferromagnetic", "kind_of_order_is_decided_in_this_method": true, "net_moment_μB_per_formula_unit": 0.0, "dimensions_of_bonding": 3, "is_polar": true, "nearest_neighbours_Å": {"V–O": 1.95, "Sr–O": 2.83}, "neighbours": {"Sr": "12 O at 2.83 to 3.14 Å [SrO₁₂ cuboctahedron]", "V1": "6 O at 2.04 to 2.17 Å and 3 V (1 at 2.77, 1 at 2.81 and 1 at 2.88 Å) [VO₆ octahedron, angles 83 to 96°]", "V2, V4, V6 and V8": "6 O at 1.95 to 2.13 Å [VO₆ octahedron, angles 84 to 96°]", "V3, V7 and V11": "6 O at 2.03 to 2.13 Å [VO₆ octahedron, angles 83 to 99°]", "V5 and V9": "6 O at 2.03 to 2.14 Å and 1 V at 2.73 to 2.77 Å [VO₆ octahedron, angles 82 to 97°]", "V10": "6 O at 2.07 to 2.16 Å [VO₆ octahedron, angles 85 to 98°]", "V12": "6 O (2 at 1.96, 2 at 2.03 and 2 at 2.07 Å) [VO₆ octahedron, angles 85 to 98°]", "V13": "6 O at 2.01 to 2.16 Å and 2 V at 2.73 and 2.81 Å [VO₆ octahedron, angles 83 to 96°]", "O1, O7, O8, O11, O12 and O18": "5 V at 2.01 to 2.17 Å", "O2, O3, O4, O5, O6, O10, O13, O15 and O16": "4 V at 1.95 to 2.10 Å and 1 Sr at 2.83 to 3.14 Å", "O9": "4 V at 2.01 to 2.10 Å and 1 Sr at 2.83 Å", "O14 and O17": "4 V at 1.96 to 2.08 Å and 1 Sr at 2.99 to 3.01 Å"}, "shortest_distances_of_other_pairs_Å": {"Sr–V": 3.46}, "lowest_mixture_of_other_formulas": [{"formula": "SrV10O15", "space_group": "Cmce", "share_of_atoms": 0.812, "formation_energy_eV_per_atom": -2.541, "structure_is_from": "the Materials Project"}, {"formula": "VO", "space_group": "Pmmn", "share_of_atoms": 0.188, "formation_energy_eV_per_atom": -2.125, "structure_is_from": "the Materials Project"}], "energy_above_that_mixture_meV_per_atom": 4}, "notes_on_the_results": {"notes": ["The crystal's relaxation began in space group R-3 with 32 atoms in the primitive cell, and didn't keep that symmetry.", "Through its 12 O, Sr shares faces with 8 V, and corners with 24 V. Through its 6 O, each V shares faces with 0 to 2 Sr, edges with 6 to 9 V, and corners with 0 to 3 Sr and 3 to 6 V (V–O–V 167 to 179°).", "Another structure of this formula, in space group R-3, lies 4 meV per atom above the crystal, which counts as a tie, and has nearly the same volume.", "Occupations of the d shells' natural orbitals, out of 1 for each spin, with U = 1 eV on V: V7, majority 0.97, 0.96, 0.43, 0.22, 0.19 and minority 0.19, 0.17, 0.11, 0.09, 0.08; V2, majority 0.97, 0.94, 0.37, 0.25, 0.21 and minority 0.21, 0.19, 0.11, 0.09, 0.08; V12, majority 0.98, 0.97, 0.27, 0.22, 0.19 and minority 0.22, 0.20, 0.13, 0.10, 0.09; V6, majority 0.97 × 2, 0.27, 0.25, 0.21 and minority 0.22, 0.19, 0.12, 0.10, 0.09. Other sites are left out.", "The electrons with a U may settle in several states, and this is the lowest that a search found in this cell. The orbitals with a U have less symmetry than the starting structure, and the atoms were free to follow."]}, "run_times": {"relaxation_and_ground_state": ["The learned potential PET-OMat, first guess at the structure, which DFT may not use (32 atoms): 10 s on 4 vCPUs (AMD EPYC).", "r²SCAN+U single point, 5 runs (32 atoms): from 16 s (4×4×4 k-mesh, light settings) to 72 s (3×3×3 k-mesh, spin-polarised) on 4 vCPUs, summing to 2.9 min.", "r²SCAN+U single point, 157 runs: from 13 s (32 atoms, 4×4×4 k-mesh, spin-polarised, light settings) to 8.5 min (64 atoms, 96 k-points, spin-polarised) on 16 vCPUs, summing to 4.7 h.", "r²SCAN+U search for the lowest filling of the orbitals, 2 runs (32 atoms, spin-polarised, light settings): 4.8 min (2×2×2 k-mesh) and 15 min (8 k-points) on 4 vCPUs (AMD EPYC).", "r²SCAN+U search for the lowest filling of the orbitals, 2 runs (64 atoms, 4 k-points, spin-polarised, light settings): 2.5 to 16 min each on 16 vCPUs (AMD EPYC).", "r²SCAN+U relaxation, 23 runs (spin-polarised): from 32 s (32 atoms, 4×4×4 k-mesh, 7 steps) to 20 min (64 atoms, 75 k-points, 10 steps) on 16 vCPUs, summing to 2.7 h.", "r²SCAN+U single point, 16 runs (spin-polarised, light settings): from 44 s (32 atoms, 4×4×4 k-mesh) to 32 min (64 atoms, 32 k-points) on 16 vCPUs (AMD EPYC), summing to 1.8 h.", "r²SCAN+U single point (32 atoms, 96 k-points, spin-polarised, light settings): 4.9 min on 32 vCPUs (AMD EPYC).", "r²SCAN+U single point, with its SCF unconverged, 2 runs (spin-polarised, light settings): 6.0 min (64 atoms, 32 k-points) and 6.4 min (32 atoms, 96 k-points) on 16 vCPUs (AMD EPYC).", "r²SCAN+U single point with band energies, 2 runs (64 atoms, 75 k-points, spin-polarised): 7.2 min (bands at 68 k-points) and 9.7 min (bands at 126 k-points) on 16 vCPUs (AMD EPYC).", "Together these used 164 vCPU-hours."]}}